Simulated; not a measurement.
{"formula": "Ba2Au3Zn6", "space_group": "P-62m", "property": "Bader charges", "method": {"name": "r²SCAN, with Bader's analysis of the density", "program": "our DFT code", "known_error": "In our tests on over 100 crystals, our DFT code's and VASP's mean charges of an element differed by 0.01 e in the median, and by about 0.3 e at most, in perchlorates, where our DFT code's match a calculation with all the electrons."}, "notes": ["Sites are numbered by element in the order of the structure's list, and are given only where an element's atoms differ by 0.05 e or more.", "A Bader charge is not an oxidation state: in a salt it's usually smaller, and in an alloy it also counts how the atoms share the space.", "Our own script averages the atoms' charges, and gives any maximum of the density on a bond between two like atoms of a non-metal or metalloid to those atoms.", "Electrons between the atoms, as in an electride, count as an atom's unless the density has a maximum there.", "The values leave out spin–orbit coupling."], "structure": {"cell": {"a": 8.05, "c": 4.342}, "sites": [["Ba", "2c", "1/3", "2/3", 0], ["Au", "3g", 0.3727, 0, 0.5], ["Zn", "3f", 0.1815, 0, 0], ["Zn", "3g", 0.7199, 0, 0.5]], "relaxed_in": "r²SCAN", "starting_structure": "a calculated one from the Alexandria database"}, "values": {"mean_charges_e": {"Ba": 1.29, "Au": -1.06, "Zn": 0.1}, "charges_of_unlike_sites_e": {"Zn1": 0.02, "Zn2": 0.18}, "mean_basin_volumes_Å3": {"Ba": 25.6, "Au": 28.1, "Zn": 18.1}}, "ground_state": {"method": "r²SCAN", "program": "our DFT code", "energy_above_hull_meV_per_atom": 85, "magnetic_order": "none"}, "run_times": {"this_property": ["Our DFT code, r²SCAN single point with Bader charges (11 atoms, 432 k-points): 44 s on 4 vCPUs (AMD EPYC)."]}}